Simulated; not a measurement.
{"formula": "Co2MnSn", "space_group": "Fm-3m", "property": "relaxed structure and formation energy", "method": {"name": "r²SCAN", "program": "dft", "known_error": "On magnetic metals in our tests, it missed measured formation enthalpies by 0.08 eV per atom and volumes by 2% on average."}, "notes": ["A learned potential took the relaxation's first steps, and DFT finished it. No distortion of lower symmetry was looked for, except any that an order of spins or orbitals brings, so the crystal may be unstable against one.", "The values with spin–orbit coupling rest on a further run, with no atom moved and the spins started along c. All the others leave it out.", "The hull is built from a list of measured and predicted phases of these elements, in the same method. Most of those were relaxed by a learned potential and then loosely by DFT, which in a few left the potential's cell as it was.", "In our tests the cohesive energies of 22 transition metals missed by 0.4 eV per atom on average, and a compound carries its elements' errors in proportion.", "The states at the Fermi level are averaged over about 0.1 eV.", "Our list of phases has no other structure of this formula, so none was compared.", "r²SCAN puts the magnetic metals Cr, Fe and Co too low in energy beside many of their compounds, so one that has been made can seem unstable, most of all where that element is among its competing phases. In our tests, the formation energies of CoSb, Co₂P, Zr₂Co, HfCo₂, FeGe, FeSi and Cr₃Si lay about 0.1 to 0.2 eV per atom above measured ones, but those of Pt's alloys with Cr or Fe (CrPt₃, FePt, FePt₃ and Fe₃Pt) lay about as far below. r²SCAN puts grey tin, the reference for Sn, about 0.1 eV per atom too far below white tin, the metal (against the real difference in Mehl et al., arXiv:2010.07168). So a metal's formation energy can be about 0.1 eV too high for each Sn atom, as our fit to measured intermetallics also finds, with a wide scatter. That changes its energy above the hull only where elemental Sn is a competing phase.", "A non-collinear magnetic order, of which none was calculated, may be lower.", "r²SCAN can give a metal moments that are too large, or that the real one lacks, and can choose the wrong order."], "values": {"formation_energy_eV_per_atom": -0.132, "energy_above_hull_meV_per_atom": 0, "cohesive_energy_eV_per_atom": 4.12, "band_gap_eV": 0.0, "states_at_fermi_level_per_eV_per_atom": 0.38, "unenhanced_sommerfeld_coefficient_mJ_per_K2_per_mol_of_atoms": 0.91, "density_g_per_cm3": 9.19, "volume_Å3_per_atom": 13.17, "magnetic_order": "ferromagnetic", "kind_of_order_is_decided_in_this_method": true, "net_moment_μB_per_formula_unit": 5.2, "formation_energy_with_spin_orbit_eV_per_atom": -0.131, "band_gap_with_spin_orbit_eV": 0.0, "states_at_fermi_level_with_spin_orbit_per_eV_per_atom": 0.39, "dimensions_of_bonding": 3, "is_polar": false, "nearest_neighbours_Å": {"Co–Mn": 2.58, "Co–Sn": 2.58}, "neighbours": {"Co": "4 Sn at 2.58 Å, 4 Mn at 2.58 Å and 6 Co at 2.98 Å", "Mn": "8 Co at 2.58 Å and 6 Sn at 2.98 Å", "Sn": "8 Co at 2.58 Å and 6 Mn at 2.98 Å"}, "lowest_mixture_of_other_formulas": [{"formula": "Mn9Co7", "space_group": "Pm-3m", "share_of_atoms": 0.444, "formation_energy_eV_per_atom": -0.147, "structure_is_by_analogy": true}, {"formula": "Co", "share_of_atoms": 0.306}, {"formula": "Sn", "share_of_atoms": 0.25}], "energy_above_that_mixture_meV_per_atom": -67}, "measured": ["Measured at an unlisted temperature: a = 6.010 Å (Monatshefte für Chemie 107, 977, 1976; COD 1525316). The relaxed volume is 2.9% smaller.", "The measured enthalpy of formation is −0.162 ± 0.029 eV per atom, at 298 K, by direct synthesis calorimetry, taken here to be of the form with space group Fm-3m (Yin et al., 2013).", "The measured magnetic order is ferromagnetic, at 5 K, by magnetometry, on a polycrystal (Paudel et al., Journal of Applied Physics, 2009).", "The measured net moment is 5.03 μB per formula unit, at 5 K, by SQUID magnetometry, on a polycrystal (Balke et al., arXiv:0911.0553, 2009).", "The measured hyperfine field of its Sn atoms is 10.5 T, at 10 K, by Mössbauer spectroscopy (Brooks and Williams, Journal of Physics F: Metal Physics, 1974).", "A measured enthalpy of formation is usually for about 298 K, and from the elements in their standard states. It includes zero-point motion and the heat that the compound and its elements take up from 0 K, which a calculated formation energy leaves out.", "A real order can be non-collinear, or repeat over a longer distance than any of the few arrangements that are calculated.", "A measured moment includes the orbital part, which a calculation without spin–orbit coupling leaves out.", "Measured: formation enthalpy -62.41 kJ/mol (powder, 298 K, high-temperature direct synthesis calorimetry).", "Measured: formation enthalpy -62.5 kJ/mol (give or take 0.029, at 298 K, by direct synthesis calorimetry).", "Measured: saturation moment per atom 1.27 μB.", "Measured: volume 13.57 Å³/atom (diffraction)."], "structure": {"cell": {"a": 5.951}, "sites": [["Co", "8c", 0.25, 0.25, 0.25], ["Mn", "4a", 0, 0, 0], ["Sn", "4b", 0.5, 0.5, 0.5]], "relaxed_in": "r²SCAN", "before_relaxation": {"source": "a measured one from the Crystallography Open Database", "space_group": "Fm-3m", "cell": {"a": 6.01}, "sites": [["Co", "8c", 0.25, 0.25, 0.25], ["Mn", "4a", 0, 0, 0], ["Sn", "4b", 0.5, 0.5, 0.5]]}}, "notes_on_the_results": {"notes": ["The formation energy is relative to ferromagnetic fcc Co (lower in r²SCAN than its usual form), antiferromagnetic δ-Mn (lower in r²SCAN than its usual form) and grey Sn.", "The relaxed crystal is itself among the listed phases, one from the Materials Project, and the Materials Project or the COD lists a sample in its space group."]}, "run_times": {"relaxation_and_ground_state": ["r²SCAN single point, 9 runs (spin-polarised): from 12 s (4 atoms, 6×6×6 k-mesh) to 1.7 min (8 atoms, 512 k-points, light settings) on 4 vCPUs (Intel Xeon), summing to 5.3 min.", "r²SCAN single point, 2 runs (16 atoms, spin-polarised): 31 s (256 k-points, light settings) and 62 s (400 k-points) on 16 vCPUs (AMD EPYC).", "r²SCAN relaxation (4 atoms, 9×9×9 k-mesh, spin-polarised, 3 steps): 25 s on 4 vCPUs (Intel Xeon).", "r²SCAN relaxation, 4 runs (spin-polarised): from 30 s (4 atoms, 16×16×16 k-mesh, 2 steps) to 3.0 min (16 atoms, 200 k-points, 8 steps) on 16 vCPUs, summing to 6.3 min.", "r²SCAN single point with band energies (4 atoms, 16×16×16 k-mesh, bands at 145 k-points, spin-polarised): 43 s on 4 vCPUs (Intel Xeon).", "r²SCAN single point with density of states (4 atoms, 14×14×14 k-mesh, spin-polarised): 29 s on 4 vCPUs (Intel Xeon 6975P-C).", "r²SCAN+SOC single point with density of states (4 atoms, 14×14×14 k-mesh): 2.4 min on 4 vCPUs (AMD EPYC).", "Together these used 2.7 vCPU-hours."]}}